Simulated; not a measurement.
{"formula": "Cu2ZnSi0.25Ge0.75S4", "space_group": "Pmn2_1", "property": "random alloy", "of": {"alloy": "Cu2ZnSi1-xGexS4", "x": 0.75}, "method": {"name": "r²SCAN on a special quasirandom cell of 128 atoms, at 0 K and without the entropy of mixing; the gap is HSE06's without spin–orbit coupling, self-consistent on one k-point, plus what a dense mesh adds in the end members, and with degenerate band edges averaged", "program": "The DFT code, and icet 4.0 for the arrangement", "known_error": "In our tests on 80 compounds of Cu or Ag, HSE06 missed the measured gap by 0.35 eV on average, and was usually too narrow."}, "notes": ["A point with no name holds a band edge of an end member, and in the alloy may lie on a valley's slope.", "In our tests two codes' mixing energies differed by up to 1.3 meV per atom, which here would be 0.06 eV in the interaction parameter.", "The cell holds only 4 Si atoms, so it is a rough stand-in for a random alloy, above all for the bowing.", "The distances are means over each shared site's 4 nearest atoms.", "Coordinates of k are in the reciprocal axes of the conventional cell."], "structure": {"cell": {"a": 7.39, "b": 6.463, "c": 6.157}, "sites": [["Cu", "4b", 0.2491, 0.1704, 0], ["Zn", "2a", 0, 0.3449, 0.4916], [{"Si": 0.25, "Ge": 0.75}, "2a", 0, 0.6677, 0.9915], ["S", "2a", 0, 0.3443, 0.8724], ["S", "2a", 0, 0.6787, 0.3527], ["S", "4b", 0.2423, 0.8367, 0.8691]], "relaxed_in": "r²SCAN", "starting_structure": "one between the relaxed Cu2ZnSiS4 and Cu2ZnGeS4, both begun in the structure of Cu2ZnSiS4, which is a measured one from the Crystallography Open Database"}, "values": {"band_gap_eV": 1.93, "band_gap_with_spin_orbit_eV": 1.93, "gap_type": "direct", "valence_top_at": "Γ", "conduction_bottom_at": "Γ", "gaps_to_the_conduction_edge_at_other_points_eV": {"near k = (0, 0, 0.4)": 2.23, "near k = (0, 0.5, 0.34)": 2.34}, "bowing_at_this_x_eV": 0.38, "end_members_gaps_in_this_structure_eV": {"Cu2ZnSiS4": 2.67, "Cu2ZnGeS4": 1.78}, "mixing_energy_meV_per_atom": 0.6, "interaction_parameter_eV_per_shared_site": 0.027, "formation_energy_eV_per_atom": -0.589, "density_g_per_cm3": 4.32, "volume_Å3_per_atom": 18.38, "volume_above_vegards_law_percent": 0.0, "mean_nearest_neighbour_distances_Å": {"Si–S": 2.15, "Ge–S": 2.25}}, "ground_state": {"method": "r²SCAN", "program": "dft", "energy_above_hull_meV_per_atom": 5}, "notes_on_the_results": {"notes": ["Among measured and predicted phases the hull is of Cu2ZnGeS4 (I-4) and Cu2ZnSiS4 (Pc), and lies 4 meV per atom below the end members in this structure, from which the mixing energy is taken.", "The structure is the supercell's average, in Cu2ZnSiS4's symmetry, and the atoms lie up to 0.08 Å from its sites. A learned potential took the relaxation's first steps, and DFT finished it.", "The formation energy is relative to fcc Cu, hcp Zn, diamond Ge, diamond Si and orthorhombic S₈."]}, "run_times": {"this_property": ["r²SCAN single point, 2 runs (16 atoms): 17 s (150 k-points) and 30 s (36 k-points, spin-polarised) on 4 vCPUs (AMD EPYC).", "r²SCAN relaxation (16 atoms, 36 k-points, 4 steps): 11 s on 4 vCPUs (AMD EPYC).", "r²SCAN single point with band energies (16 atoms, 36 k-points, bands at 72 k-points): 8 s on 16 vCPUs (AMD EPYC).", "r²SCAN single point with band energies (16 atoms, 36 k-points, bands at 4 k-points): 16 s on 4 vCPUs (AMD EPYC).", "The learned potential PET-MAD, first guess at the structure, which DFT may not use (16 atoms): 13 s on 4 vCPUs (AMD EPYC).", "r²SCAN single point, 5 runs (16 atoms): from 23 s (64 k-points) to 36 s (192 k-points) on 4 vCPUs (AMD EPYC), summing to 2.3 min.", "r²SCAN relaxation, 2 runs: 15 s (16 atoms, 72 k-points, 5 steps) and 2.2 min (128 atoms, 2×2×2 k-mesh, 4 steps) on 16 vCPUs (AMD EPYC).", "r²SCAN single point with band energies, 2 runs: 25 s (16 atoms, 96 k-points, bands at 95 k-points) and 41 s (128 atoms, 1 k-point, bands at 3 k-points) on 16 vCPUs (AMD EPYC).", "r²SCAN single point with band energies, 3 runs (16 atoms): from 9 s (8 k-points, bands at 3 k-points) to 22 s (96 k-points, bands at 4 k-points) on 4 vCPUs (AMD EPYC), summing to 41 s.", "The learned potential PET-MAD, relaxations of the shaken end members, with the choice of their supercell (128 atoms): 53 s on 4 vCPUs (AMD EPYC).", "HSE06 single point with band energies, 4 runs (16 atoms, bands at 3 k-points): from 32 s (8 k-points) to 40 s (36 k-points) on 16 vCPUs, summing to 2.5 min.", "icet and the learned potential PET-MAD, search for a special quasirandom structure, and its relaxation to start DFT from (128 atoms): 40 s on 4 vCPUs (AMD EPYC).", "r²SCAN+SOC single point with band energies, 2 runs (16 atoms, 8 k-points, bands at 3 k-points): 31 to 34 s each on 4 vCPUs (AMD EPYC).", "HSE06 single point with unfolded bands (128 atoms, 1 k-point, bands at 3 k-points): 42 min on 32 vCPUs (AMD EPYC).", "Together these used 24 vCPU-hours.", "Its runs, timed or not, include those on its pure end members."]}}